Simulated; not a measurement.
{"formula": "LaAu8Al4", "space_group": "I4/mmm", "property": "relaxed structure and formation energy", "method": {"name": "r²SCAN", "program": "our DFT code", "known_error": "On alloys and other crystals with few anions or none in our tests, it missed measured formation enthalpies by 0.05 eV per atom and volumes by 1.5% on average. Its competing phases and elements may have used any of our builds. Put on one zero, their energies agreed within 0.13 meV per atom in nine of ten, but about one magnetic run in fifty ended in another state."}, "notes": ["A learned potential took the relaxation's first steps, and DFT finished it. No distortion of lower symmetry was looked for, except any that an order of spins or orbitals brings, so the crystal may be unstable against one.", "The values with spin–orbit coupling rest on a further run, with no atom moved. All the others leave it out. In our tests on six compounds, our DFT code and VASP differed by 0.01 eV per atom on average in the coupling's effect on the formation energy.", "The hull is built from a list of measured and predicted phases of these elements, in the same method. Most of those were relaxed by a learned potential and then loosely by DFT, which in a few left the potential's cell as it was.", "In our tests the cohesive energies of 22 transition metals missed by 0.4 eV per atom on average, and a compound carries its elements' errors in proportion.", "The states at the Fermi level are averaged over about 0.1 eV.", "A label such as Au1 counts that element's sites, in the structure's order.", "The formation energy is relative to double hcp La, fcc Au and fcc Al.", "Our list of phases has no other structure of this formula, so none was compared."], "structure": {"cell": {"a": 9.24, "c": 5.487}, "sites": [["La", "2a", 0, 0, 0], ["Au", "8i", 0.3311, 0, 0], ["Au", "8j", 0.2797, 0.5, 0], ["Al", "8f", 0.25, 0.25, 0.25]], "relaxed_in": "r²SCAN", "before_relaxation": {"source": "a calculated one from the Alexandria database", "space_group": "I4/mmm", "cell": {"a": 9.329, "c": 5.51}, "sites": [["La", "2a", 0, 0, 0], ["Au", "8i", 0.3313, 0, 0], ["Au", "8j", 0.2803, 0.5, 0], ["Al", "8f", 0.25, 0.25, 0.25]]}}, "values": {"formation_energy_eV_per_atom": -0.509, "energy_above_hull_meV_per_atom": 18, "cohesive_energy_eV_per_atom": 4.02, "band_gap_eV": 0.0, "states_at_fermi_level_per_eV_per_atom": 0.38, "unenhanced_sommerfeld_coefficient_mJ_per_K2_per_mol_of_atoms": 0.89, "density_g_per_cm3": 12.92, "volume_Å3_per_atom": 18.02, "magnetic_order": "none", "formation_energy_with_spin_orbit_eV_per_atom": -0.525, "band_gap_with_spin_orbit_eV": 0.0, "states_at_fermi_level_with_spin_orbit_per_eV_per_atom": 0.37, "dimensions_of_bonding": 3, "is_polar": false, "nearest_neighbours_Å": {"Au–Al": 2.7, "La–Au": 3.06}, "neighbours": {"La": "12 Au (4 at 3.06 and 8 at 3.42 Å) and 8 Al at 3.54 Å", "Au1": "4 Al at 2.79 Å, 9 Au (5 at 2.93 to 3.12 and 4 at 3.52 Å) and 1 La at 3.06 Å", "Au2": "4 Al at 2.70 Å, 6 Au (2 at 2.88, 2 at 2.93 and 2 at 3.02 Å) and 2 La at 3.42 Å [distorted icosahedron]", "Al": "8 Au (4 at 2.70 and 4 at 2.79 Å), 2 Al at 2.74 Å and 2 La at 3.54 Å [icosahedron]"}, "lowest_mixture_of_other_formulas": [{"formula": "Au7Al4", "space_group": "P2_1/m", "share_of_atoms": 0.529, "formation_energy_eV_per_atom": -0.349, "structure_is_from": "our own calculations"}, {"formula": "La2Au6Al3", "space_group": "R-3c", "share_of_atoms": 0.247, "formation_energy_eV_per_atom": -0.79, "structure_is_by_analogy": true}, {"formula": "La2Au9Al3", "space_group": "C2/c", "share_of_atoms": 0.224, "formation_energy_eV_per_atom": -0.654, "structure_is_from": "Alexandria"}], "energy_above_that_mixture_meV_per_atom": 18}, "notes_on_the_results": {"notes": ["The relaxed crystal is itself among the listed phases, one from Alexandria.", "No lower state came from starting with parallel spins."]}, "run_times": {"relaxation_and_ground_state": ["The learned potential PET-MAD, first guess at the structure, which DFT may not use (13 atoms): 12 s on 4 vCPUs (AMD EPYC).", "Our DFT code, r²SCAN single point, 5 runs (13 atoms): from 10 s (160 k-points, light settings) to 22 s (384 k-points) on 4 vCPUs (AMD EPYC), summing to 85 s.", "Our DFT code, r²SCAN relaxation, 2 runs (13 atoms): 11 s (160 k-points, 6 steps) and 12 s (384 k-points, 4 steps) on 16 vCPUs (AMD EPYC).", "Our DFT code, r²SCAN single point with band energies (13 atoms, 180 k-points, bands at 94 k-points): 11 s on 16 vCPUs (AMD EPYC).", "Our DFT code, r²SCAN single point with density of states (13 atoms, 6×6×6 k-mesh, 12×12×12 k-mesh for the density of states): 11 s on 16 vCPUs (AMD EPYC).", "Our DFT code, r²SCAN+SOC single point with density of states (13 atoms, 6×6×6 k-mesh, 12×12×12 k-mesh for the density of states): 53 s on 16 vCPUs (AMD EPYC).", "Together these used 33 vCPU-minutes."]}}